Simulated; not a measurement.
{"step": "SiBrI3* → SiI3* + Br*", "face": "tetragonal WSi₂(112)", "about": "Part of a network of reactions for the thermal atomic layer deposition of WSi2 on itself. The slab was cut from the crystal at rev-vdW-DF2's lattice (a = 3.226, c = 7.858 Å), and is 8.4 Å thick, with its lowest 57% of atoms held and Si outermost. In rev-vdW-DF2 it had the lowest surface energy of 19 endings of 9 low-index faces that aren't polar, each in its smallest cell, at chemical potentials midway between those of the film's equilibria with its two neighbouring solids. In rev-vdW-DF2's tests of this slab with Cl, CO and an adatom, a finer k-mesh than the energies' moved an energy of adsorption by up to 0.005 eV (0.3%), a wider cell (where the site was the same) by 0.04 eV (2.4%), and more held layers by 0.09 eV (5.5%), where the percentages are of those energies' mean size. Its outer atoms shift off their symmetric places, in patterns that lie within 0.02 eV a cell of one another. The film is taken to be this form of the crystal, though it may grow in another, or be amorphous.", "method": "Plane-wave PAW DFT in our DFT code. rev-vdW-DF2 made the structures and vibrations, from starts that learned potentials proposed, and r²SCAN+rVV10, optB88-vdW and RPBE are single points on those structures. optB88-vdW is close kin to rev-vdW-DF2, so their agreement shows little, and RPBE has no dispersion, so it binds large fragments too weakly. A star marks what is adsorbed. Each fragment is alone in its cell on a clean face, where a film that grows is crowded and rough. Energies are electronic, with no zero-point energy unless they say so. The slab is W24Si60, with its lowest 48 atoms held, in a cell of 1.24 nm² by 27.5 Å, with a dipole correction. Its k-mesh is 2×2 shifted for structures and 3×3 for energies, which are extrapolated from a Gaussian smearing of 0.2 eV. Each energy had a search for lower electronic states. rev-vdW-DF2's also tested for a magnet, and the other methods have spin only where it found one. Wavenumbers are with the slab held still, so by the reduced mass the stretch of a bond to one of its atoms is too low, by up to about half where that atom is much the lighter. Reactants and products are each at their lowest found, and apart, from runs that aren't among those timed here. For a metal complex that any cycle doses, a whole silane, H2, O2, O3 and N2O, that is only among the forms in which it lands from the gas. Free molecules and solids were relaxed in rev-vdW-DF2 too, in cells and meshes of their own, and each method has one cutoff for them and the slab. Atoms count as bonded within 1.22 times the sum of their covalent radii plus 0.1 Å, and hollows of different stacking aren't told apart.", "search": "The learned potential PET-MAD began 36 scans and 80 guesses with the bonds half made, and refined the lowest, which it also tried at 24 other places. Another learned potential climbed from 32 copies of the lowest tops. A second search began from a low pose of SiBrI3* that DFT had relaxed, and DFT also tried pulling that apart. DFT tried 4 of the lowest paths, and a lower one may exist. Moves between sites and conformers are taken to be faster than the step. One calculator jumped between all these structures, which is the likely cause of any warning on its trajectory's energy.", "known_errors": ["Against 15 barriers of small molecules on Ru, Rh, Ir and NiAl, derived from measurements (three are those of functionals that match molecular beams, one of them RPBE), the mean absolute error was 0.41 eV (46% of the mean size) in rev-vdW-DF2, 0.50 (55%) in r²SCAN+rVV10, 0.35 (39%) in optB88-vdW and 0.16 (18%) in RPBE. On average rev-vdW-DF2 put the 7 from the gas 0.56 eV (77%) too low, the 5 splittings on the surface 0.29 eV (31%) too low and the 3 recombinations 0.28 eV (22%) too high. In rev-vdW-DF2, 29 differences between them of over 0.2 eV (0.87 on average) were 58% off, and 86% had the right sign. So rev-vdW-DF2 missed our pass mark (0.2 eV and 25%, with differences under 50% off and 85% right in sign). RPBE met it. Trends between faces are barely tested. No measured case had a halogen, a precursor or a large ligand, or was on Mo or a silicide.", "A random 162 steps were searched again on PET-MAD alone, about three times as hard and from another seed. In rev-vdW-DF2 its top was over 0.1 eV lower (about 14% of a typical barrier) in 24, and that much higher in 11. Only 10 of the lower ones were converged saddles that lead to the products, and those were at most 0.5 eV lower.", "As a test of the program alone, VASP made r²SCAN+rVV10 single points on the same structures for 1099 steps of smaller fragments without spin. Its barriers differed from our DFT code's by a mean 0.004 eV (0.6% of their mean size), and by at most 0.03."], "outcome": "The top is a saddle that was converged on DFT's forces, with a negative curvature along its mode. DFT relaxations from its two sides gave the structures before and after it. Those could stop at 0.05 eV/Å, so either may be a shelf and no true minimum. The saddle's mode hardly changes the reacting Br–Si distance, so it's mainly another motion, such as a turn, a slide or an approach to the slab.", "top_above_the_reactants_eV": {"rev-vdW-DF2": 0.92, "r²SCAN+rVV10": 1.02, "optB88-vdW": 0.89, "RPBE": 0.86, "range": "0.16 eV, 17% of their mean size (0.13 eV without RPBE)"}, "top_above_the_free_molecule_eV": {"rev-vdW-DF2": -1.21, "r²SCAN+rVV10": -1.07, "optB88-vdW": -1.33, "RPBE": 0.05, "range": "1.38 eV, 151% of their mean size (0.26 eV without RPBE)", "signs": "differ, but only by RPBE's"}, "rates": {"about": "By transition-state theory, at kT/h over the highest in free energy of the top and the two sides, with no tunnelling, diffusion or count of equivalent paths. Where two fragments meet, a constant is per site, and is to be multiplied by both coverages. The adsorbate's atoms vibrate harmonically on a rigid slab, with imaginary modes and those under 50 cm⁻¹ raised to that, which understates the entropy of what is loosely bound.", "°C": [200, 300, 400], "forward": {"rev-vdW-DF2_zero_point_change_to_the_top_eV": 0.0, "rev-vdW-DF2_prefactor_over_the_top_at_300_°C_per_s": "1.4e+12", "log10_rate_constant_per_s": {"rev-vdW-DF2": [2.3, 4.0, 5.2], "r²SCAN+rVV10": [1.2, 3.1, 4.5], "optB88-vdW": [2.7, 4.3, 5.5], "RPBE": [3.0, 4.6, 5.7], "range": [1.8, 1.5, 1.2], "range_without_RPBE": [1.5, 1.2, 1.0]}}, "backward": {"rev-vdW-DF2_zero_point_change_to_the_top_eV": -0.03, "rev-vdW-DF2_prefactor_over_the_top_at_300_°C_per_s": "4.1e+12", "log10_rate_constant_per_s": {"rev-vdW-DF2": [-0.6, 1.7, 3.4], "r²SCAN+rVV10": [-4.0, -1.0, 1.0], "optB88-vdW": [-0.7, 1.7, 3.3], "RPBE": [-2.3, 0.4, 2.2], "range": [3.4, 2.7, 2.4], "range_without_RPBE": [3.4, 2.7, 2.4]}}, "from_the_gas": {"about": "Of an ideal gas that is trapped at every collision, and then either leaves or takes this step, on 15 sites a nm².", "collisions_per_site_and_s_at_10_Pa": [3700.0, 3300.0, 3100.0], "log10_chance_per_collision": {"rev-vdW-DF2": [0.0, 0.0, 0.0], "r²SCAN+rVV10": [0.0, 0.0, 0.0], "optB88-vdW": [0.0, 0.0, 0.0], "RPBE": [-5.6, -5.3, -5.1], "range": [5.6, 5.3, 5.1], "range_without_RPBE": [0.0, 0.0, 0.0]}}}, "in_rev-vdW-DF2": {"apart": {"SiBrI3*": "I to 1 Si (×3)", "Br*": "Br to 1 Si", "SiI3*": "Si to 1 Si"}, "along_the_path": {"before": {"eV_against_the_top_on_the_structures_mesh": -0.08, "parting_Br1–Si2_Å": 2.4, "bonded": "I to 1 Si (×2)"}, "top": {"eV_against_the_top_on_the_structures_mesh": 0.0, "parting_Br1–Si2_Å": 2.41, "bonded": "I to 1 Si (×2)"}, "after": {"eV_against_the_top_on_the_structures_mesh": -1.32, "parting_Br1–Si2_Å": 3.71, "bonded": "Br to 1 Si; Si to 1 Si; I to 1 Si (×3)"}}, "at_the_top": {"bonds_to_the_slab_Å": {"I3–Si(s)": [2.62], "I5–Si(s)": [2.54]}, "own_bonds_Å": {"Br1–Si2": 2.41, "Si2–I3": 2.84, "Si2–I4": 2.55}, "bader_charge_e": -0.85, "bader_charges_e": {"Br1": -0.57, "Si2": 0.88, "I3": -0.34, "I4": -0.43, "I5": -0.39}, "work_function_eV": {"clean": 4.63, "with_it": 5.36}, "largest_move_of_a_slab_atom_Å": 0.52, "wavenumbers_cm-1": "29i 22 22 25 31 39 48 51 73 90 103 125 206 261 297", "structure_Å": "Br1 0.00 0.00 2.53; Si2 -1.24 2.05 2.81; I3 -3.83 0.91 2.61; I4 -1.18 2.26 5.35; I5 0.47 4.76 2.52; Si(s) -3.31 1.30 0.07; Si(s) -0.02 4.50 0.04"}}, "notes": ["SiBrI3* is taken as it lands from the gas, with no full bond from its Si to the slab. A form with one may be much lower, and may be the one in which it lands on another face.", "Past the top further bonds part, to give SiI2* + Br* + I*, so the path doesn't end at the equation's products, and any backward rate follows only from detailed balance."], "run_times": ["a search for a fragment's poses with the learned potential PET-MAD (89 atoms): 768 s on 16 vCPUs (Intel Xeon).", "a search for a step's saddles with the learned potential PET-MAD, 2 runs (89 atoms): 1,388 to 7,114 s each on 16 vCPUs (AMD EPYC, Intel Xeon).", "rev-vdW-DF2 search for a saddle and its ends in our DFT code, with the learned potential PET-MAD choosing the steps, 3 runs (89 atoms): 726 to 1,700 s each on 16 vCPUs (AMD EPYC, Intel Xeon).", "rev-vdW-DF2 relaxation of a slab in our DFT code (84 atoms): 26 s on 16 vCPUs (AMD EPYC).", "rev-vdW-DF2 single point on a slab in our DFT code, with a search for lower electronic states, 3 runs (84 to 89 atoms): 15 to 298 s each on 16 vCPUs (AMD EPYC).", "r²SCAN+rVV10 single point on a slab in our DFT code, with a search for lower electronic states, 2 runs (84 to 89 atoms): 90 to 122 s each on 16 vCPUs (AMD EPYC).", "optB88-vdW single point on a slab in our DFT code, with a search for lower electronic states, 2 runs (84 to 89 atoms): 30 to 46 s each on 16 vCPUs (AMD EPYC).", "RPBE single point on a slab in our DFT code, with a search for lower electronic states, 2 runs (84 to 89 atoms): 39 to 68 s each on 16 vCPUs (Intel Xeon).", "searches for saddles and their ends with a learned potential, and not DFT (89 atoms): 24 s on one shared H100.", "rev-vdW-DF2 force constants of an adsorbate by finite differences in our DFT code (89 atoms): 946 s on 16 vCPUs (Intel Xeon)."]}